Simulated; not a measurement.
{"formula": "CdIr2O6", "space_group": "P-31m", "property": "relaxed structure and formation energy", "method": {"name": "r²SCAN", "program": "Our DFT code, and our DFT code for spin–orbit coupling, in r²SCAN's locally collinear form", "known_error": "On oxides and halides in our tests, it missed measured formation enthalpies by 0.07 eV per atom and volumes by 1% on average. Its competing phases and elements may have used any of our builds. Put on one zero, their energies agreed within 0.13 meV per atom in nine of ten, but about one magnetic run in fifty ended in another state."}, "notes": ["A learned potential took the relaxation's first steps, and DFT finished it. No distortion of lower symmetry was looked for, except any that an order of spins or orbitals brings, so the crystal may be unstable against one.", "The values with spin–orbit coupling rest on a further run, with no atom moved and the spins started along c. All the others leave it out. In our tests on six compounds, our DFT code and VASP differed by 0.01 eV per atom on average in the coupling's effect on the formation energy.", "The hull is built from a list of measured and predicted phases of these elements, in the same method. Most of those were relaxed by a learned potential and then loosely by DFT, which in a few left the potential's cell as it was.", "In our tests the cohesive energies of 22 transition metals missed by 0.4 eV per atom on average, and a compound carries its elements' errors in proportion.", "The formation energy is relative to hcp Cd, fcc Ir and O₂ molecules.", "Our list of phases has no other structure of this formula, so none was compared.", "Its gap is called direct or indirect in the zone of the magnetic cell, which is twice as large as the crystal's primitive cell and folds its bands.", "Its two gaps alone don't show whether spin–orbit coupling has inverted the bands.", "With spin–orbit coupling a gap in r²SCAN is usually too narrow, unless the bands are inverted, so it needn't be nearer the real one than the gap without.", "The magnetic orders were compared without spin–orbit coupling, which is strong on Ir, and can change which is lowest.", "r²SCAN can choose the wrong magnetic order, or give one to a crystal that really has none."], "caution": "Some of these results are doubtful; see the notes after them.", "structure": {"cell": {"a": 5.213, "c": 4.7}, "sites": [["Cd", "1a", 0, 0, 0], ["Ir", "2d", "1/3", "2/3", 0.5], ["O", "6k", 0.3653, 0, 0.2788]], "relaxed_in": "r²SCAN", "before_relaxation": {"source": "a calculated one, made by putting other elements into a structure from the Materials Project or the Crystallography Open Database and relaxing it with the learned potential PET-OMat", "space_group": "P-31m", "cell": {"a": 5.29, "c": 4.766}, "sites": [["Cd", "1a", 0, 0, 0], ["Ir", "2d", "1/3", "2/3", 0.5], ["O", "6k", 0.3699, 0, 0.2801]]}}, "values": {"formation_energy_eV_per_atom": -0.893, "energy_above_hull_meV_per_atom": 63, "cohesive_energy_eV_per_atom": 4.49, "band_gap_eV": 0.41, "gap_is_direct": false, "least_direct_gap_eV": 0.45, "density_g_per_cm3": 8.9, "volume_Å3_per_atom": 12.29, "magnetic_order": "antiferromagnetic", "kind_of_order_is_decided_in_this_method": false, "net_moment_μB_per_formula_unit": 0.0, "formation_energy_with_spin_orbit_eV_per_atom": -0.918, "band_gap_with_spin_orbit_eV": 0.23, "dimensions_of_bonding": 3, "is_polar": false, "nearest_neighbours_Å": {"Ir–O": 1.96, "Cd–O": 2.31}, "neighbours": {"Cd": "6 O at 2.31 Å [CdO₆ octahedron]", "Ir": "6 O at 1.96 Å [IrO₆ octahedron, angles 80 to 94°]", "O": "2 Ir at 1.96 Å (100° apart) and 1 Cd at 2.31 Å"}, "shortest_distances_of_other_pairs_Å": {"Ir–Ir": 3.01, "Cd–Ir": 3.82}, "lowest_mixture_of_other_formulas": [{"formula": "Cd2Ir2O7", "space_group": "Fd-3m", "share_of_atoms": 0.611, "formation_energy_eV_per_atom": -1.045, "structure_is_from": "OQMD"}, {"formula": "IrO2", "space_group": "P4_2/mnm", "share_of_atoms": 0.333, "formation_energy_eV_per_atom": -0.949, "structure_is_from": "the Materials Project"}, {"formula": "O2", "space_group": "C2/m", "share_of_atoms": 0.056, "formation_energy_eV_per_atom": -0.028, "structure_is_from": "the Materials Project"}], "energy_above_that_mixture_meV_per_atom": 63}, "notes_on_the_results": {"notes": ["Through its 6 O, Cd shares corners with 12 Ir. Through its 6 O, Ir shares edges with 3 Ir, and corners with 6 Cd.", "The magnetic order is undecided, since the states that were compared may fill their orbitals differently.", "In its magnetic order, a distortion strains the crystal by up to 1.2% and shifts atoms by up to 0.02 Å, which is averaged out in the structure that is given. Before that averaging, Ir has 6 O (2 at 1.93, 2 at 1.96 and 2 at 1.98 Å).", "Without a U, the gap in r²SCAN of a compound with moments on an open d shell can be several times too narrow.", "By the formula's charges, its Ir has four 5d electrons, and in an octahedron spin–orbit coupling usually leaves such an ion with no moment (J = 0). So the real crystal may well have no moments on Ir, and no order of them. In our tests K₂OsBr₆ and Ba₂YIrO₆ kept their moments even with the coupling, though both are really non-magnetic (Warzanowski et al., doi:10.1103/PhysRevB.108.125120, 2023; and Hammerath et al., arXiv:1707.06027, 2017).", "The two runs' gaps are 0.23 eV with the coupling and 0.42 eV without it. The gap with the coupling is given as it stands, so its difference from the ground state's own gap includes the change of PAW data. The spins' common axis was held where it started, and another may be lower in energy.", "With spin–orbit coupling, Ir's spin density can point many ways within each atom, and r²SCAN has no unique form for that. The run with it takes the locally collinear form, which follows the spin's direction at each point. The gap and Ir's spin can depend strongly on that choice, and on the code. The projected form, which is our DFT code's default and takes only the spin along one axis, tends to give narrower gaps, and the multicollinear form wider ones. None is known to be the most accurate. We haven't tested this form's energies or densities of states against another code."]}, "run_times": {"relaxation_and_ground_state": ["Our DFT code, r²SCAN single point, 12 runs: from 6 s (9 atoms, 192 k-points, light settings) to 42 s (18 atoms, 192 k-points, spin-polarised) on 4 vCPUs, summing to 3.2 min.", "Our DFT code, r²SCAN single point, 6 runs (18 atoms, spin-polarised): from 7 s to 18 s (both of those: 96 k-points, light settings) on 16 vCPUs (Intel Xeon), summing to 72 s.", "Our DFT code, r²SCAN relaxation (9 atoms, 392 k-points, spin-polarised, 7 steps): 87 s on 4 vCPUs (AMD EPYC 7R43).", "Our DFT code, r²SCAN relaxation (18 atoms, 96 k-points, spin-polarised, 7 steps): 4 s on one H100 GPU.", "Our DFT code, r²SCAN relaxation, 3 runs (spin-polarised): from 28 s (18 atoms, 90 k-points, 7 steps) to 38 s (9 atoms, 320 k-points, 11 steps) on 16 vCPUs (Intel Xeon), summing to 94 s.", "Our DFT code, r²SCAN single point (9 atoms, 192 k-points, spin-polarised, light settings): 24 s on 4 vCPUs (Intel Xeon).", "Our DFT code, r²SCAN single point with band energies (18 atoms, 192 k-points, bands at 186 k-points, spin-polarised): 28 s on 16 vCPUs (AMD EPYC).", "Our DFT code, r²SCAN single point with band energies (18 atoms, 192 k-points, bands at 73 k-points, spin-polarised): 43 s on 4 vCPUs (AMD EPYC 9R45).", "Our DFT code, r²SCAN single point with band energies (18 atoms, 192 k-points, bands at 34 k-points, spin-polarised): 3 s on one H100 GPU.", "Our DFT code, r²SCAN single point with band energies (18 atoms, 72 k-points, bands at 13 k-points, spin-polarised): 44 s on 4 vCPUs (Intel Xeon).", "Our DFT code, r²SCAN+SOC single point with band energies (18 atoms, 72 k-points, bands at 13 k-points, with a search for the band edges over many further k-points): 2.8 min on 4 vCPUs (Intel Xeon).", "Together these used 89 vCPU-minutes and 7 s of an H100."]}}